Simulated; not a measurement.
{"formula": "Pr2O3", "space_group": "P-3m1", "property": "an insulator's quasiparticle gap, as photoemission measures it", "method": {"name": "G₀W₀, starting from the crystal as relaxed in r²SCAN", "program": "dft", "settings": {"start": "PBE"}, "as_run": ["G₀W₀ from PBE, by the DFT code, on the structure that r²SCAN relaxed in the DFT code, with the screening's full dependence on frequency and without spin–orbit coupling or phonons."], "by_quantity": ["band gap, least direct gap: G₀W₀ from PBE"], "in_general": "One step of many-body perturbation theory corrects a starting functional's band edges for screened exchange and correlation. Excitons, phonons and spin–orbit coupling, which usually lower absorption edges, are left out. Started from r²SCAN it averaged 0.1 eV above 24 simple solids' measured gaps, and started from HSE06 0.3, scattering by 0.2. From r²SCAN, shallow filled d levels left gaps too narrow, by 1.4 eV in CuCl and 0.5 in ZnO, probably partly because our basis is incomplete. The DFT code calculates the quasiparticle levels. Our own scripts extrapolate them in plane waves and k-points, interpolate the corrections onto the crystal's denser bands, and for heavy atoms may estimate spin–orbit coupling from its effect in r²SCAN.", "caveats": ["One step of GW depends on its start. From PBE it usually leaves gaps too narrow, most with shallow filled d levels, or where it more than doubles PBE's gap.", "A structure of 1926 has it in P321. This is the accepted one, in P-3m1.", "Our PAW files hold the 4f electrons of Pr in the core, as those of a trivalent ion, so its 4f moments and levels are left out unless a method treats that shell by name."]}, "notes": ["G₀W₀ from PBE, by the DFT code, on the structure that r²SCAN relaxed in the DFT code, with the screening's full dependence on frequency and without spin–orbit coupling or phonons.", "The 4f electrons of Pr are held in the core, so this is the gap between the other bands, and any 4f level inside it is missed. There is no harder PAW file with that core, so every run has the usual one for Pr."], "structure": {"cell": {"a": 3.895, "c": 6.086}, "sites": [["Pr", "2d", "1/3", "2/3", 0.2476], ["O", "1a", 0, 0, 0], ["O", "2d", "1/3", "2/3", 0.6453]], "relaxed_in": "r²SCAN", "starting_structure": "a calculated one from the Materials Project"}, "values": {"band_gap_by_G₀W₀_from_PBE_in_eV": 5.53, "least_direct_gap_by_G₀W₀_from_PBE_in_eV": 5.89, "excess_of_the_least_direct_gap_over_the_band_gap_by_G₀W₀_from_PBE_in_eV": 0.37}, "notes_on_the_results": {"notes": ["Band gap by G₀W₀: 5.53 eV, indirect, from Γ to K. The least direct gap is 5.89 eV, at K.", "In PBE, G₀W₀'s two edge states lie 3.76 eV apart. With bare exact exchange in place of PBE's exchange and correlation they would lie 13.4 eV apart, so screening takes back 7.9 eV. The quasiparticles' weights Z are 0.75 at the top and 0.82 at the bottom.", "Convergence: 72 k-points, with the screening and the empty bands cut off at 100 eV, give an unconverged 5.06 eV. Extrapolating the mesh, from 36 and 72 points, changes that by 0.00 eV. Extrapolating the basis, by runs with harder PAW files and cutoffs of up to 400 eV on a coarser mesh, and by a remainder that is fitted to higher cutoffs in small cells, changes it by +0.46 eV. The numerical error is about ±0.07 eV, mostly from the basis."], "on_the_method": {"caveats": ["The numerical error is about ±0.07 eV, mostly from the basis."], "uncertainty_of_the_calculation": {"band gap": "0.07 eV"}}}, "run_times": {"this_calculation": ["G₀W₀@PBE quasiparticle energies with their ground state, 6 runs (5 atoms): from 7 s (9 k-points, 202 bands, 100 eV screening cutoff) to 7.3 min (9 k-points, 1,472 bands, 400 eV screening cutoff) on 4 vCPUs (Intel Xeon), summing to 13 min.", "r²SCAN single point with band energies (5 atoms, 144 k-points, bands at 12 k-points): 6 s on 4 vCPUs (Intel Xeon).", "Together these used 50 vCPU-minutes."]}}